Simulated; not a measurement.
{"formula": "Cs3LiMg2Cl8", "space_group": "P-3m1", "property": "effective masses", "method": {"name": "r²SCAN+rVV10 without spin–orbit coupling or phonons, as the bare bands' conductivity masses, averaged over each edge's carriers at 300 K", "program": "The DFT code and BoltzTraP2 26.3.1", "known_error": "We have no test on bands as narrow as its holes', whose masses depend strongly on the functional, and whose real carriers often hop as small polarons, while in our tests the electrons' masses of 12 semiconductors were 8% off HSE06's."}, "notes": ["A carrier's mass is the harmonic mean over directions.", "The distance to the next band is the least at one k-point, among the states within 0.1 eV of the edge.", "The remaining notes are on the crystal's structure and ground state.", "The gap of a halide in r²SCAN+rVV10 is typically 25 to 35% too narrow, by our tests."], "values": {"electron_mass_mₑ": 0.44, "electron_masses_by_direction_mₑ": {"in the ab plane": 0.44, "along c": 0.45}, "electron_density_of_states_mass_mₑ": 0.44, "effective_density_of_conduction_states_at_300_K_per_cm3": 7.2e+18, "conduction_bottom_at": "Γ", "distance_to_the_next_conduction_band_eV": 1.14, "hole_mass_mₑ": 15, "hole_masses_by_direction_mₑ": {"in the ab plane": 16, "along c": 12}, "hole_density_of_states_mass_mₑ": 18, "effective_density_of_valence_states_at_300_K_per_cm3": 2e+21, "valence_top_at": "M", "distance_to_the_next_valence_band_eV": 0.0}, "structure": {"cell": {"a": 7.175, "c": 9.435}, "sites": [["Cs", "1a", 0, 0, 0], ["Cs", "2d", "1/3", "2/3", 0.3676], ["Li", "1b", 0, 0, 0.5], ["Mg", "2d", "1/3", "2/3", 0.777], ["Cl", "2d", "1/3", "2/3", 0.0187], ["Cl", "6i", 0.1622, 0.8378, 0.6739]], "relaxed_in": "r²SCAN+rVV10", "starting_structure": "a calculated one from the Alexandria database"}, "ground_state": {"method": "r²SCAN+rVV10", "program": "dft", "energy_above_hull_meV_per_atom": 54, "magnetic_order": "none"}, "run_times": {"this_property": ["r²SCAN+rVV10 single point with band energies, 5 runs (14 atoms, 36 k-points): from 8 s (bands at 24 k-points) to 31 s (bands at 147 k-points) on 16 vCPUs (Intel Xeon), summing to 1.7 min.", "BoltzTraP2, band interpolation and Boltzmann transport (14 atoms, 10 bands, 292 irreducible k-points): 5 s on 4 vCPUs (AMD EPYC).", "Together these used 27 vCPU-minutes."]}}